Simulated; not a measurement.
{"material": "amorphous Zr₀.₈B₀.₂O₁.₆₃N₀.₁₈ on monolayer MoS₂", "family": "amorphous insulators on monolayer channels", "design": {"channel": "MoS2", "host": "Zr", "guest": "B", "share": 0.2, "nitrogen": 0.1}, "what": "one periodic stack of amorphous Zr₀.₈B₀.₂O₁.₆₃N₀.₁₈ and monolayer MoS₂, with two interfaces", "formula": "Mo12Zr33B8H8N8O70S24", "method": "A stack is periodic, with one perfect trigonal prismatic sheet of 12 formula units between the two faces of a film of the insulator. The film was melted and quenched alone by the learned potential PET-MAD, with every mass set to 25 u, and four hydrogens on each face, which extra anions balance (two H₂O in an oxide). Restraints kept it within 21 Å, the anions apart, and each hydrogen on an anion near its face. That potential, with D3's dispersion, laid the sheet on the film and set the stack's height. Then r²SCAN+rVV10 relaxed its atoms for up to about eight steps at Γ, and r²SCAN at one other k-point lined up the sheet and the film's middle by the potentials at their atoms. The insulator's edges are medians over 6 cells of the glass alone, which PET-MAD quenched and r²SCAN relaxed. They are from PBE0 with 1/ε∞ of exact exchange, in one snapshot of PET-MAD's zero-point and 300 K vibrations. The sheet is cut from the 2H crystal, as r²SCAN+rVV10 relaxes that. Its edges are the free sheet's in HSE06, each moved as spin–orbit coupling moves r²SCAN's. The code is our DFT code, but for the crystal, the spin–orbit shifts and the glass's ε∞, which are VASP's.", "check_against_measurements": {"summary": "This method failed its check, against 20 barriers for holes by photoemission on MoS₂ and WS₂ of one or more layers. A change of insulator was 1.31 eV off (root mean square), where 0.5 was allowed and predicting no change gives 1.28. The values were 1.0 eV off, and the worst, one each of TiO₂ and ZnO, 2.5 eV. Three changes of channel on silica were 0.95 eV off, against 0.57. Six conduction edges by internal photoemission were from 0.4 eV too low to 1.4 eV too high. These figures are from before hydrogen was tethered to the anions in the melt. The channel's gap, which the barrier for electrons subtracts, is unchecked, as are the density, the permittivity and the bonds.", "properties": {}}, "caveats": ["The barriers rest on the dipoles of the film's faces, which the potential and the assumed amount of hydrogen set, and the standard errors leave that out. The potential feels no long-range field, and nothing keeps a film unpolarised. So a stack's barriers are for the film's middle, between faces whose own can differ by 2 eV. An insulator that is grown on a sheet may meet it quite differently, and its screening of the sheet's gap isn't included.", "A stack has a gap if r²SCAN gives it over 0.3 eV at its one k-point. The others are averaged in, and the mean is unsound if they are the majority.", "By our own rule, a cell is partly crystallised if its cations' strongest Bragg peak is over half a perfect crystal's. Glassy ones have 0.15 to 0.4 of it, and some lie between.", "The hybrid's gaps of these glasses can miss those of real films by about 2 eV either way. Silica's is 9.9 eV against a measured 8.9 (Afanas'ev and Stesmans, 2000).", "The quick quench leaves defects in some films, such as molecules of water, or silicon with under four anions."], "against_photoemission": "This very pair wasn't compared. In the check's ZrO₂ on monolayer MoS₂, the barrier for holes is 1.51 eV below one group's measured value. In the check's ZrO₂ on multilayer MoS₂, the barrier for holes is 0.23 eV above one group's measured value. Those two groups' measurements conflict by about 1.7 eV, once the calculated change with thickness is allowed for. Nitrogen moves the valence edge, and this design may miss by another amount.", "this_stack": {"electron_barrier_ev": 1.545, "hole_barrier_ev": 1.352, "r2scan_gap_at_one_k_point_ev": 2.142}, "mean_of_all_stacks": {"electron_barrier_ev": 1.737, "hole_barrier_ev": 1.161, "percent_with_a_gap": 100.0}, "partly_crystallised": false, "strongest_bragg_peak_of_the_cations": 0.249, "closest_pair_across_without_hydrogen": {"atoms": "S–O", "angstrom": 2.94}, "hydrogens_on_no_anion": 0, "oxygens_with_two_or_more_hydrogens": 1, "quench_ps": 13.8, "structure_from_learned_potential": {"lattice_angstrom": [[11.0, 0.0, 0.0], [-5.5, 9.526, 0.0], [0.0, 0.0, 25.574]], "sites_fractional": [["Mo", 0.1587, 0.6668, 0.0543], ["S", 0.8233, 0.3328, 0.9949], ["S", 0.825, 0.333, 0.1154], ["Mo", 0.3254, 0.0, 0.0545], ["S", 0.9915, 0.6663, 0.9937], ["S", 0.9928, 0.6687, 0.115], ["Mo", 0.1591, 0.1663, 0.0546], ["S", 0.8251, 0.8332, 0.9938], ["S", 0.8258, 0.8329, 0.1154], ["Mo", 0.326, 0.4997, 0.0544], ["S", 0.9922, 0.1655, 0.9941], ["S", 0.9925, 0.1662, 0.1155], ["Mo", 0.4922, 0.8327, 0.0546], ["S", 0.1589, 0.4994, 0.9938], ["S", 0.1592, 0.5003, 0.1151], ["Mo", 0.4919, 0.3332, 0.0547], ["S", 0.1594, 0.0004, 0.9937], ["S", 0.1588, 0.9998, 0.1153], ["Mo", 0.6586, 0.6666, 0.0546], ["S", 0.3257, 0.333, 0.9939], ["S", 0.3255, 0.3336, 0.1154], ["Mo", 0.8256, 0.9992, 0.0549], ["S", 0.4924, 0.6666, 0.9937], ["S", 0.4919, 0.6665, 0.1153], ["Mo", 0.6572, 0.1651, 0.0551], ["S", 0.3261, 0.8336, 0.9937], ["S", 0.3254, 0.8334, 0.1152], ["Mo", 0.8248, 0.5007, 0.0549], ["S", 0.4921, 0.1667, 0.9939], ["S", 0.491, 0.1665, 0.1157], ["Mo", 0.9923, 0.8338, 0.0542], ["S", 0.6584, 0.5001, 0.994], ["S", 0.6582, 0.5004, 0.1156], ["Mo", 0.9921, 0.3322, 0.0546], ["S", 0.6594, 0.9997, 0.9942], ["S", 0.6585, 0.9988, 0.1157], ["Zr", 0.9992, 0.3989, 0.4891], ["N", 0.7943, 0.6945, 0.514], ["O", 0.2081, 0.5658, 0.4707], ["Zr", 0.7414, 0.6649, 0.3566], ["Zr", 0.3327, 0.776, 0.4902], ["Zr", 0.8652, 0.1062, 0.7293], ["B", 0.1321, 0.8372, 0.6725], ["O", 0.0097, 0.9607, 0.4311], ["Zr", 0.5156, 0.1527, 0.6846], ["Zr", 0.3256, 0.4278, 0.77], ["O", 0.4797, 0.7409, 0.5364], ["Zr", 0.8793, 0.7961, 0.5875], ["O", 0.9756, 0.4315, 0.5752], ["O", 0.1963, 0.2245, 0.4403], ["O", 0.5401, 0.5727, 0.6192], ["O", 0.5966, 0.3398, 0.6258], ["Zr", 0.3604, 0.7888, 0.7264], ["O", 0.4479, 0.0861, 0.3166], ["Zr", 0.9079, 0.8385, 0.7424], ["O", 0.9881, 0.0388, 0.763], ["O", 0.9243, 0.335, 0.3021], ["N", 0.6697, 0.0878, 0.6857], ["O", 0.6471, 0.329, 0.7263], ["O", 0.8124, 0.7285, 0.6697], ["Zr", 0.0279, 0.4663, 0.7393], ["O", 0.697, 0.7716, 0.4137], ["O", 0.3314, 0.1876, 0.5362], ["Zr", 0.6928, 0.0905, 0.4546], ["N", 0.4476, 0.8239, 0.822], ["Zr", 0.9885, 0.787, 0.4696], ["O", 0.8818, 0.6791, 0.2975], ["O", 0.9534, 0.2876, 0.6844], ["Zr", 0.2889, 0.9008, 0.3428], ["O", 0.9802, 0.5955, 0.4974], ["O", 0.7661, 0.9756, 0.5112], ["O", 0.6026, 0.0669, 0.8644], ["Zr", 0.5139, 0.252, 0.3597], ["O", 0.3164, 0.1647, 0.6417], ["O", 0.4016, 0.6252, 0.3786], ["Zr", 0.9478, 0.2433, 0.3635], ["O", 0.6777, 0.7808, 0.316], ["O", 0.3309, 0.2582, 0.3464], ["O", 0.6728, 0.3606, 0.856], ["N", 0.2359, 0.9044, 0.5027], ["N", 0.4771, 0.5263, 0.4708], ["O", 0.7613, 0.8922, 0.5988], ["O", 0.2224, 0.7841, 0.6707], ["Zr", 0.0665, 0.6203, 0.6142], ["B", 0.5279, 0.9497, 0.8442], ["Zr", 0.3925, 0.1072, 0.4711], ["O", 0.6172, 0.5403, 0.7239], ["O", 0.4697, 0.3163, 0.4411], ["Zr", 0.1887, 0.5792, 0.3876], ["Zr", 0.0343, 0.1111, 0.4868], ["B", 0.392, 0.6872, 0.8346], ["O", 0.8044, 0.1568, 0.7897], ["O", 0.1715, 0.3871, 0.37], ["N", 0.0724, 0.8252, 0.6208], ["O", 0.9967, 0.1094, 0.3362], ["Zr", 0.7906, 0.4872, 0.5281], ["Zr", 0.1416, 0.0819, 0.3681], ["O", 0.936, 0.5414, 0.6846], ["O", 0.2841, 0.4089, 0.591], ["O", 0.8907, 0.6779, 0.4069], ["B", 0.6743, 0.0608, 0.6371], ["Zr", 0.3664, 0.4253, 0.3966], ["O", 0.9502, 0.3278, 0.8914], ["O", 0.3071, 0.3139, 0.7045], ["O", 0.1357, 0.6591, 0.3238], ["O", 0.2802, 0.7902, 0.4109], ["O", 0.188, 0.652, 0.7596], ["O", 0.5676, 0.4807, 0.3616], ["O", 0.1018, 0.1683, 0.6505], ["N", 0.0273, 0.9595, 0.5403], ["O", 0.5184, 0.0393, 0.5141], ["O", 0.709, 0.3674, 0.3183], ["O", 0.5729, 0.4046, 0.5239], ["Zr", 0.7915, 0.2731, 0.8469], ["O", 0.0428, 0.2619, 0.5376], ["Zr", 0.7371, 0.5027, 0.6702], ["O", 0.7417, 0.8815, 0.7236], ["O", 0.9647, 0.5316, 0.2206], ["O", 0.4925, 0.4275, 0.8145], ["B", 0.2338, 0.2114, 0.6686], ["Zr", 0.0729, 0.3262, 0.6161], ["O", 0.4524, 0.0491, 0.603], ["Zr", 0.9412, 0.5222, 0.2957], ["Zr", 0.2131, 0.9892, 0.5716], ["O", 0.4331, 0.8375, 0.3105], ["O", 0.9183, 0.1947, 0.4482], ["Zr", 0.4359, 0.3513, 0.5897], ["B", 0.5085, 0.4209, 0.4785], ["O", 0.5687, 0.1598, 0.423], ["Zr", 0.6268, 0.7314, 0.4861], ["O", 0.4304, 0.6297, 0.7399], ["O", 0.2276, 0.2077, 0.808], ["O", 0.8779, 0.4351, 0.7912], ["O", 0.2424, 0.6959, 0.5667], ["B", 0.5404, 0.045, 0.5671], ["Zr", 0.6007, 0.6982, 0.6879], ["B", 0.7349, 0.9679, 0.5633], ["O", 0.8351, 0.6812, 0.7923], ["O", 0.4646, 0.7672, 0.6575], ["O", 0.9841, 0.4364, 0.4078], ["Zr", 0.6993, 0.4727, 0.7923], ["O", 0.1271, 0.9217, 0.3235], ["O", 0.1755, 0.5257, 0.6489], ["O", 0.1277, 0.3712, 0.769], ["O", 0.8467, 0.5801, 0.5978], ["O", 0.4103, 0.9963, 0.7316], ["N", 0.6678, 0.0444, 0.5844], ["O", 0.3407, 0.5597, 0.8432], ["O", 0.7249, 0.058, 0.3786], ["Zr", 0.5833, 0.8385, 0.3648], ["O", 0.3009, 0.0418, 0.4023], ["Zr", 0.3709, 0.6273, 0.5994], ["O", 0.0959, 0.8789, 0.716], ["O", 0.54, 0.8693, 0.4479], ["O", 0.7829, 0.3091, 0.4966], ["H", 0.7215, 0.2921, 0.3043], ["H", 0.3945, 0.753, 0.2899], ["H", 0.9757, 0.4624, 0.2016], ["H", 0.9681, 0.7724, 0.3008], ["H", 0.0393, 0.3771, 0.9087], ["H", 0.1323, 0.1428, 0.7924], ["H", 0.4721, 0.3882, 0.8492], ["H", 0.2811, 0.1608, 0.8038]]}, "structure_after_r2scan": {"lattice_angstrom": [[11.0, 0.0, 0.0], [-5.5, 9.526, 0.0], [0.0, 0.0, 25.574]], "sites_fractional": [["Mo", 0.1567, 0.6773, 0.0385], ["S", 0.8223, 0.3426, 0.978], ["S", 0.8238, 0.3443, 0.0995], ["Mo", 0.3238, 0.0107, 0.0386], ["S", 0.9903, 0.6772, 0.9772], ["S", 0.9902, 0.6775, 0.0994], ["Mo", 0.1573, 0.1773, 0.0387], ["S", 0.8237, 0.8445, 0.9775], ["S", 0.8241, 0.8437, 0.0998], ["Mo", 0.324, 0.511, 0.0385], ["S", 0.9906, 0.1765, 0.978], ["S", 0.9909, 0.1776, 0.0999], ["Mo", 0.4903, 0.8438, 0.0387], ["S", 0.1573, 0.5107, 0.9777], ["S", 0.157, 0.5108, 0.0996], ["Mo", 0.4907, 0.3442, 0.0385], ["S", 0.1573, 0.0109, 0.9774], ["S", 0.1569, 0.0103, 0.0996], ["Mo", 0.6572, 0.6776, 0.0386], ["S", 0.3238, 0.3441, 0.9773], ["S", 0.3242, 0.3443, 0.0995], ["Mo", 0.8241, 0.0106, 0.039], ["S", 0.4906, 0.6778, 0.9774], ["S", 0.4905, 0.6773, 0.0996], ["Mo", 0.6562, 0.1768, 0.039], ["S", 0.3238, 0.844, 0.9774], ["S", 0.3233, 0.8438, 0.0996], ["Mo", 0.8236, 0.511, 0.0384], ["S", 0.4903, 0.1771, 0.9775], ["S", 0.4899, 0.1774, 0.0998], ["Mo", 0.9904, 0.8439, 0.0384], ["S", 0.657, 0.5113, 0.9773], ["S", 0.6573, 0.5108, 0.0996], ["Mo", 0.9905, 0.3437, 0.0385], ["S", 0.6575, 0.0106, 0.978], ["S", 0.6567, 0.0102, 0.1], ["Zr", 0.9987, 0.3955, 0.493], ["N", 0.7935, 0.6896, 0.519], ["O", 0.2062, 0.5599, 0.4751], ["Zr", 0.7393, 0.6571, 0.3621], ["Zr", 0.3305, 0.7695, 0.4952], ["Zr", 0.8991, 0.1195, 0.728], ["B", 0.1302, 0.8335, 0.6773], ["O", 0.008, 0.9559, 0.436], ["Zr", 0.5306, 0.148, 0.694], ["Zr", 0.332, 0.4235, 0.7715], ["O", 0.4813, 0.7375, 0.5417], ["Zr", 0.8747, 0.7879, 0.5936], ["O", 0.9816, 0.4313, 0.5785], ["O", 0.1942, 0.2199, 0.4456], ["O", 0.5416, 0.5718, 0.6264], ["O", 0.5838, 0.33, 0.6374], ["Zr", 0.3527, 0.7767, 0.7314], ["O", 0.4473, 0.0835, 0.3212], ["Zr", 0.9136, 0.8416, 0.7509], ["O", 0.9939, 0.0401, 0.7745], ["O", 0.9222, 0.3303, 0.306], ["N", 0.6801, 0.084, 0.6926], ["O", 0.6575, 0.3297, 0.7352], ["O", 0.8128, 0.7217, 0.6765], ["Zr", 0.0118, 0.4487, 0.7452], ["O", 0.6952, 0.766, 0.4187], ["O", 0.3335, 0.1801, 0.5402], ["Zr", 0.691, 0.0856, 0.46], ["N", 0.4396, 0.8113, 0.8241], ["Zr", 0.99, 0.7828, 0.4745], ["O", 0.8805, 0.6719, 0.3031], ["O", 0.9461, 0.2935, 0.6812], ["Zr", 0.2887, 0.898, 0.3473], ["O", 0.9815, 0.5942, 0.5031], ["O", 0.7658, 0.9713, 0.5165], ["O", 0.6334, 0.0611, 0.8489], ["Zr", 0.5132, 0.249, 0.3648], ["O", 0.2837, 0.1513, 0.6395], ["O", 0.3996, 0.6199, 0.3844], ["Zr", 0.9444, 0.2379, 0.3678], ["O", 0.6744, 0.7718, 0.3213], ["O", 0.329, 0.2539, 0.3519], ["O", 0.6702, 0.3505, 0.8603], ["N", 0.2349, 0.899, 0.5064], ["N", 0.4745, 0.5199, 0.4768], ["O", 0.7593, 0.8852, 0.6042], ["O", 0.2204, 0.7804, 0.675], ["Zr", 0.0676, 0.6182, 0.619], ["B", 0.539, 0.9395, 0.838], ["Zr", 0.3923, 0.1009, 0.4762], ["O", 0.6169, 0.5375, 0.7311], ["O", 0.4683, 0.3107, 0.447], ["Zr", 0.1875, 0.5746, 0.3912], ["Zr", 0.0302, 0.1052, 0.4915], ["B", 0.3785, 0.674, 0.8368], ["O", 0.8635, 0.2245, 0.7809], ["O", 0.1688, 0.3813, 0.3745], ["N", 0.0683, 0.8189, 0.6257], ["O", 0.9953, 0.105, 0.3411], ["Zr", 0.7885, 0.4849, 0.5321], ["Zr", 0.1401, 0.0775, 0.3734], ["O", 0.9369, 0.5375, 0.6899], ["O", 0.2847, 0.4029, 0.5976], ["O", 0.8909, 0.6734, 0.4123], ["B", 0.6767, 0.0515, 0.644], ["Zr", 0.3626, 0.4189, 0.4026], ["O", 0.9771, 0.3389, 0.8851], ["O", 0.316, 0.2933, 0.711], ["O", 0.1329, 0.6506, 0.3268], ["O", 0.276, 0.7845, 0.4154], ["O", 0.181, 0.6355, 0.7631], ["O", 0.5651, 0.4743, 0.3674], ["O", 0.0832, 0.1644, 0.6697], ["N", 0.0247, 0.9534, 0.5458], ["O", 0.5206, 0.0398, 0.5212], ["O", 0.7097, 0.3649, 0.3234], ["O", 0.5698, 0.3996, 0.5308], ["Zr", 0.8026, 0.2819, 0.8467], ["O", 0.0431, 0.2571, 0.542], ["Zr", 0.7363, 0.4978, 0.6773], ["O", 0.7599, 0.8921, 0.7258], ["O", 0.965, 0.5314, 0.2206], ["O", 0.4924, 0.4308, 0.8231], ["B", 0.2214, 0.1982, 0.6764], ["Zr", 0.0726, 0.3282, 0.619], ["O", 0.4604, 0.0524, 0.6117], ["Zr", 0.9416, 0.5173, 0.2957], ["Zr", 0.2083, 0.9836, 0.5762], ["O", 0.4316, 0.8318, 0.3162], ["O", 0.9164, 0.1907, 0.4528], ["Zr", 0.4299, 0.34, 0.5963], ["B", 0.5052, 0.4138, 0.4849], ["O", 0.5676, 0.1528, 0.4275], ["Zr", 0.6247, 0.7238, 0.4912], ["O", 0.4353, 0.6281, 0.7444], ["O", 0.2225, 0.2219, 0.821], ["O", 0.884, 0.4603, 0.8004], ["O", 0.2446, 0.694, 0.5714], ["B", 0.5441, 0.0453, 0.5743], ["Zr", 0.608, 0.7025, 0.6932], ["B", 0.7334, 0.9623, 0.5685], ["O", 0.8297, 0.6885, 0.8017], ["O", 0.4682, 0.7657, 0.663], ["O", 0.9833, 0.4318, 0.4125], ["Zr", 0.699, 0.4787, 0.8002], ["O", 0.1263, 0.9181, 0.3285], ["O", 0.1809, 0.5266, 0.6516], ["O", 0.1367, 0.365, 0.7614], ["O", 0.8405, 0.5691, 0.6033], ["O", 0.414, 0.9878, 0.7377], ["N", 0.6693, 0.0393, 0.5907], ["O", 0.3216, 0.5453, 0.8448], ["O", 0.7245, 0.0522, 0.3838], ["Zr", 0.5825, 0.8331, 0.3698], ["O", 0.3019, 0.0395, 0.4066], ["Zr", 0.374, 0.6248, 0.6053], ["O", 0.097, 0.8789, 0.7207], ["O", 0.5381, 0.8654, 0.453], ["O", 0.7827, 0.3083, 0.5005], ["H", 0.7226, 0.2889, 0.3105], ["H", 0.3955, 0.7527, 0.2928], ["H", 0.9684, 0.4676, 0.1957], ["H", 0.9674, 0.7648, 0.3058], ["H", 0.0711, 0.3698, 0.8733], ["H", 0.1296, 0.15, 0.8051], ["H", 0.4669, 0.3936, 0.8581], ["H", 0.2712, 0.1721, 0.8293]]}, "definitions": "The barrier for holes is the channel's valence edge less the insulator's, and that for electrons is the insulator's conduction edge less the channel's. By our own rule, the glass's valence edge passes over one filled level for every 20 anions, which in oxides usually puts it 0.2 to 0.7 eV under the highest, and with nitrogen can put it further. Its conduction edge passes over up to as many empty levels that are spread over fewer than ten atoms.", "run_times": ["r²SCAN and HSE06 on the channel in our DFT code, 2 runs (3 to 12 atoms): 8 to 30 s each on 16 vCPUs (AMD EPYC, Intel Xeon).", "melt, quench and vibrations of the glass with PET-MAD, 6 runs (104 atoms): 1,571 to 3,755 s each on 4 vCPUs (AMD EPYC).", "r²SCAN relaxation of the glass in our DFT code, 6 runs (104 atoms): 183 to 572 s each on 16 vCPUs (AMD EPYC).", "levels of the glass in our DFT code, once with HSE06 and twice with dielectric-dependent PBE0, 6 runs (104 atoms): 199 to 357 s each on 16 vCPUs (AMD EPYC, Intel Xeon).", "melt and quench of the film with PET-MAD, 16 runs (127 atoms): 1,242 to 2,470 s each on 4 vCPUs (AMD EPYC, Intel Xeon).", "relaxation of the sheet on the film with PET-MAD and D3, 16 runs (163 atoms): 419 to 796 s each on 4 vCPUs (AMD EPYC).", "r²SCAN+rVV10 relaxation of the stack in our DFT code, 16 runs (163 atoms): 75 to 118 s each on 16 vCPUs (AMD EPYC, Intel Xeon)."]}